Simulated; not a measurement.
{"formula": "CoB4O7", "space_group": "Cmcm", "property": "Bader charges", "method": {"name": "r²SCAN+U (U = 2.3 eV on Co), with Bader's analysis of the density", "program": "our DFT code", "known_error": "In our tests on over 100 crystals, our DFT code's and VASP's mean charges of an element differed by 0.01 e in the median, and by about 0.3 e at most, in perchlorates, where our DFT code's match a calculation with all the electrons."}, "notes": ["A Bader charge is not an oxidation state: in a salt it's usually smaller, and in an alloy it also counts how the atoms share the space.", "Our own script averages the atoms' charges, and gives any maximum of the density on a bond between two like atoms of a non-metal or metalloid to those atoms.", "The remaining notes are on the crystal's structure and ground state.", "A real form can lie above another if it is made at high pressure or temperature. DFT can also misrank two forms, as r²SCAN puts rutile above anatase, and hcp Co above bcc.", "In our tests on oxides, the gap in r²SCAN with a U missed measured ones by 0.5 eV on average, and was about as often too wide as too narrow.", "r²SCAN+U can choose the wrong magnetic order, or give one to a crystal that really has none."], "structure": {"cell": {"a": 10.859, "b": 6.474, "c": 5.174}, "sites": [["Co", "4c", 0, 0.2421, 0.25], ["B", "8e", 0.2966, 0, 0], ["B", "8g", 0.1172, 0.808, 0.25], ["O", "4c", 0, 0.9208, 0.25], ["O", "8g", 0.22, 0.9756, 0.25], ["O", "16h", 0.1287, 0.3172, 0.5225]], "relaxed_in": "r²SCAN+U (U = 2.3 eV on Co)", "starting_structure": "a calculated one from the Materials Project"}, "values": {"mean_charges_e": {"Co": 1.47, "B": 2.44, "O": -1.6}, "mean_basin_volumes_Å3": {"Co": 9.6, "B": 1.2, "O": 10.9}}, "ground_state": {"method": "r²SCAN+U", "program": "our DFT code", "energy_above_hull_meV_per_atom": 24, "magnetic_order": "antiferromagnetic"}, "notes_on_the_results": {"notes": ["The remaining notes are on the crystal's structure and ground state.", "The crystal lies 24 meV per atom above another structure of this formula, one from the Materials Project in space group Pbca."]}, "run_times": {"this_property": ["Our DFT code, r²SCAN+U single point with Bader charges (48 atoms, 128 k-points, spin-polarised): 82 s on 16 vCPUs (AMD EPYC)."]}}